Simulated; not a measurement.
{"formula": "CdZn3Se4", "space_group": "Amm2", "property": "point defect", "of": {"defect": "Se on Zn's site", "site": ["Zn", "4e", 0.5, 0.2486, 0.2477]}, "method": {"name": "r²SCAN+rVV10 supercell at one k-point, searched from several starting structures in PBEsol, corrected for its size, and set against HSE06's band edges", "program": "VASP 6.6.1, with our DFT code for the band edges and the permittivity, and pydefect 0.10.1 for the correction"}, "notes": ["Charges from +4 to −2 were calculated, in a supercell of 48 atoms whose images lie 10.8 Å apart. There, at one mean-value k-point, away from Γ, VASP relaxed 30 defect structures with PBEsol, and then, with r²SCAN+rVV10, the best at each charge that the defect held. A relaxation stops, often at its first step in the second functional, once it is predicted to gain under 4 meV more in the first or 8 meV in the second, and that gain is counted. One that runs out of steps may have up to 50 meV left. The size correction (after Kumagai and Oba) uses a static permittivity of 9.6 to 9.7 by axis. Of two sites it is on the one that is lowest at a charge of +4, by 0.14 eV in PBEsol. Its other charges were started only there, and on another site its levels may differ.", "The remaining notes are on the crystal's structure and ground state.", "The gap in r²SCAN+rVV10 is typically 20 to 30% too narrow, by our tests."], "caution": "Some of these results are doubtful; see the notes after them.", "values": {"host_band_gap_eV": 2.03, "stable_charges": [2, 1, 0, -2], "further_charges_may_be_stable": true, "transition_levels": [{"charges": "+2/+1", "above_valence_band_eV": 0.1, "below_conduction_band_eV": 1.93}, {"charges": "+1/0", "above_valence_band_eV": 0.4, "below_conduction_band_eV": 1.63}, {"charges": "0/-2", "above_valence_band_eV": 1.57, "below_conduction_band_eV": 0.46}], "formation_energy_with_fermi_level_at_valence_band_top_eV": {"+2": 0.98, "+1": 1.08, "0": 1.49, "-1": 3.11, "-2": 4.63}, "formation_energy_with_fermi_level_in_mid_gap_eV": 1.49, "growth_for_these_energies": {"favours_the_defect": "most", "chemical_potentials_from_elements_at_0_K_eV": {"Se": 0.0, "Zn": -1.66}, "in_equilibrium_with": ["the phases into which the crystal would decompose, in its place", "elemental Se", "solid ZnSe from the Materials Project"]}, "opposite_growth": {"chemical_potentials_from_elements_at_0_K_eV": {"Se": -1.45, "Zn": -0.2}, "in_equilibrium_with": ["the phases into which the crystal would decompose, in its place", "elemental Cd", "solid CdSe from the Materials Project", "solid ZnSe from the Materials Project"], "adds_to_formation_energy_eV": 2.91}, "unpaired_electrons": {"+2": 0, "+1": 1, "0": 0, "-2": 0}, "capture_of_a_carrier": {"charge_before": -2, "captures": "hole", "zero_phonon_line_eV": 1.52, "relaxation_energy_eV": 0.39, "mean_phonon_energy_meV": 17, "huang_rhys_factor": 23.4, "classical_barrier_to_nonradiative_capture_eV": 0.82, "emission_peak_if_radiative_eV": 1.13, "emission_width_at_300_K_eV": 0.34}}, "structure": {"cell": {"a": 4.057, "b": 8.147, "c": 11.548}, "sites": [["Cd", "2a", 0, 0, 0], ["Zn", "2a", 0, 0, 0.4969], ["Zn", "4e", 0.5, 0.2486, 0.2477], ["Se", "2b", 0.5, 0, 0.3722], ["Se", "2b", 0.5, 0, 0.8606], ["Se", "4d", 0, 0.2381, 0.6284]], "relaxed_in": "r²SCAN+rVV10", "starting_structure": "a calculated one from the Materials Project"}, "ground_state": {"method": "r²SCAN+rVV10", "program": "our DFT code", "energy_above_hull_meV_per_atom": 19, "magnetic_order": "none"}, "notes_on_the_results": {"notes": ["Aligned by the mean electrostatic potential, HSE06's valence-band top lies 0.30 eV below r²SCAN+rVV10's, and its conduction-band bottom 0.27 eV above r²SCAN+rVV10's, whose gap is 1.46 eV with the supercell's settings. Unless it is said below, a deep level stays put while those edges move, so its depth changes by that edge's shift.", "The level (0/−2) takes more than one electron at once, but there the charge −1 lies 0.05 eV higher, so near that a negative U isn't shown.", "At a charge of +2, it has 4 Se at 2.43 to 2.78 Å, where Zn had 4 Se at 2.43 to 2.48 Å. At a charge of +1, with one unpaired electron and 65% of the atoms' spin on two Se, it has 3 Se at 2.43 to 2.61 Å, where Zn had 4 Se at 2.43 to 2.48 Å (of which 1 Se is now 3.15 Å away), and lies 0.5 Å off the site. At a charge of 0, it has 3 Se at 2.44 to 2.60 Å, where Zn had 4 Se at 2.43 to 2.48 Å (of which 1 Se is now 3.50 Å away), and lies 1.0 Å off the site. At a charge of −2, it has 1 Se at 2.39 Å and 1 Zn at 2.42 Å, where Zn had 4 Se at 2.43 to 2.48 Å (of which 3 Se are now 2.96 to 3.53 Å away), and lies 1.7 Å off the site, and one Se atom has moved 1.1 Å away from the defect's site.", "These energies put the crystal 19 meV per atom above its competing phases of other formulas, which is within the functional's error, so it is taken as level with them, which narrows the chemical potentials' range or fixes them.", "At a charge of −2 the defect can capture a hole from the valence-band top, which frees 1.52 eV. The atoms then move, by 6.2 amu^½ Å in mass-weighted distance, and give 0.39 eV to phonons, so the emission peaks at 1.13 eV. Of that relaxation, 0.10 eV is the correction for the cell's size, mostly for the ions' polarisation beyond it. The motion and its forces are only those within the cell. By the forces that set off that motion, the phonons' mean energy is 17 meV, and so the Huang–Rhys factor is 23. That makes the band 0.19 eV wide at half its height in the cold, and 0.34 eV at 300 K. The two states' parabolas cross 0.82 eV up, which is the classical barrier to capture without light. Any error in HSE06's gap passes into these energies. This capture is at the level (−1/−2), 1.52 eV above the valence-band top and 0.51 eV below the conduction-band bottom. That isn't among the levels above, since the state at a charge of −1 misses being stable by 0.05 eV where it comes nearest. In that state, with one unpaired electron and 51% of the atoms' spin on one Se, it has 2 Se at 2.41 to 2.92 Å and 1 Zn at 2.61 Å, where Zn had 4 Se at 2.43 to 2.48 Å (of which 2 Se are now 2.99 to 3.38 Å away), and lies 1.3 Å off the site, and one Se atom has moved 0.9 Å away from the defect's site. Stiff modes rule the phonons' mean energy, so the Huang–Rhys factor is a lower bound. In our tests in GaN, this method's emission peaks were 0.15 to 0.9 eV too low.", "That near the valence-band top, and at so high a charge, (+2/+1) may not lie in the gap at all, given the error of the correction for the cell's size.", "The level (+2/+1) lies inside r²SCAN's own valence band, and would leave the gap if it moved with that edge to HSE06's. Only the nearest neighbours are listed, so longer bonds may be left out.", "The remaining notes are on the crystal's structure and ground state.", "Another structure of this formula, one from the Materials Project in space group P-43m, lies 6 meV per atom below the crystal."], "on_the_method": {"known_error": "This sort of defect wasn't checked systematically, but donors' levels deeper than 0.1 eV were 0.4 eV from measured ones on average, and anion vacancies' 0.6 eV; formation energies were 0.5 eV off for Schottky and Frenkel pairs, nearly all in halides, and a like calculation of neutral oxygen vacancies was 0.8 eV off."}}, "run_times": {"this_property": ["Our DFT code, r²SCAN single point, 2 runs (8 atoms): 9 s (54 k-points) and 20 s (224 k-points) on 4 vCPUs (AMD EPYC).", "Our DFT code, r²SCAN single point with band energies, 2 runs (8 atoms, 54 k-points): 8 s (bands at 4 k-points) and 14 s (bands at 76 k-points) on 4 vCPUs (AMD EPYC).", "Our DFT code, HSE06 single point (8 atoms, 54 k-points): 24 s on 16 vCPUs (AMD EPYC).", "Our DFT code, r²SCAN single point with band energies (8 atoms, 96 k-points, bands at 4 k-points): 11 s on 4 vCPUs (Intel Xeon).", "Our DFT code, r²SCAN DFPT Γ-point phonons, permittivity and Born charges with their ground state (8 atoms, 80 k-points, 539-point k-mesh for the density and further k-points of its own for the field's response): 2.6 min on 16 vCPUs (Intel Xeon).", "pydefect, finite-size charge corrections, 30 runs: 2 to 3 s each on 4 vCPUs, summing to 64 s.", "Its runs, timed or not, include those on the perfect crystal, and any on an element, but not those behind its hull of competing phases."]}}